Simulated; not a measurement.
{"formula": "Li2SrTa2O7", "space_group": "I4/mmm", "property": "relaxed structure and formation energy", "method": {"name": "r²SCAN", "program": "dft", "known_error": "On oxides and halides in our tests, it missed measured formation enthalpies by 0.07 eV per atom and volumes by 1% on average. Its competing phases and elements may have used any of our builds. Put on one zero, their energies agreed within 0.13 meV per atom in nine of ten, but about one magnetic run in fifty ended in another state."}, "notes": ["The values with spin–orbit coupling rest on a further run, with no atom moved. All the others leave it out.", "The hull is built from a list of measured and predicted phases of these elements, in the same method. Most of those were relaxed by a learned potential and then loosely by DFT, which in a few left the potential's cell as it was.", "In our tests the cohesive energies of 22 transition metals missed by 0.4 eV per atom on average, and a compound carries its elements' errors in proportion.", "A label such as O1 counts that element's sites, in the structure's order.", "The formation energy is relative to bcc Li, fcc Sr (ferromagnetic in r²SCAN, unlike the real metal; the moments lower that metal by about 8 meV per Sr atom), bcc Ta and O₂ molecules.", "The gap in r²SCAN is typically 20 to 30% too narrow, by our tests."], "caution": "Some of these results are doubtful; see the notes after them.", "values": {"formation_energy_eV_per_atom": -3.047, "energy_above_hull_meV_per_atom": 0, "cohesive_energy_eV_per_atom": 6.44, "band_gap_eV": 2.71, "gap_is_direct": false, "least_direct_gap_eV": 3.15, "density_g_per_cm3": 6.75, "volume_Å3_per_atom": 11.8, "magnetic_order": "none", "formation_energy_with_spin_orbit_eV_per_atom": -3.045, "band_gap_with_spin_orbit_eV": 2.69, "least_direct_gap_with_spin_orbit_eV": 3.09, "dimensions_of_bonding": 3, "is_polar": false, "nearest_neighbours_Å": {"Ta–O": 1.87, "Li–O": 2.06, "Sr–O": 2.74}, "neighbours": {"Li": "6 O (4 at 2.06 and 2 at 2.64 Å)", "Sr": "12 O (8 at 2.74 and 4 at 2.79 Å) [SrO₁₂ cuboctahedron]", "Ta": "6 O (1 at 1.87, 4 at 1.98 and 1 at 2.10 Å) [TaO₆ octahedron, uneven bonds, angles 84 to 96°]", "O1": "2 Ta at 2.10 Å (180° apart) and 4 Sr at 2.79 Å", "O2": "1 Ta at 1.87 Å and 4 Li at 2.06 Å", "O3": "2 Ta at 1.98 Å (169° apart), 1 Li at 2.64 Å and 2 Sr at 2.74 Å"}, "shortest_distances_of_other_pairs_Å": {"Li–Li": 2.79, "Li–Ta": 3.14, "Sr–Ta": 3.49, "Sr–Sr": 3.95, "Ta–Ta": 3.95}, "lowest_mixture_of_other_formulas": [{"formula": "Li3TaO4", "space_group": "C2/c", "share_of_atoms": 0.444, "formation_energy_eV_per_atom": -2.71, "structure_is_from": "the Materials Project"}, {"formula": "Sr2Ta2O7", "space_group": "Cmcm", "share_of_atoms": 0.306, "formation_energy_eV_per_atom": -3.331, "structure_is_from": "the Materials Project"}, {"formula": "SrTa2O6", "space_group": "Pnma", "share_of_atoms": 0.25, "formation_energy_eV_per_atom": -3.296, "structure_is_from": "the Materials Project"}], "energy_above_that_mixture_meV_per_atom": -1}, "measured": ["Measured: band gap 3.9 eV (powder, diffuse reflectance).", "Measured on SrLi2Ta2O7 (Cmcm): optical gap 3.9 eV (roughly, at an unstated temperature, by diffuse reflectance, on a powder).", "Measured: volume 11.83 Å³/atom (diffraction)."], "structure": {"cell": {"a": 3.948, "c": 18.17}, "sites": [["Li", "4d", 0, 0.5, 0.25], ["Sr", "2a", 0, 0, 0], ["Ta", "4e", 0, 0, 0.3846], ["O", "2b", 0, 0, 0.5], ["O", "4e", 0, 0, 0.2816], ["O", "8g", 0, 0.5, 0.1047]], "relaxed_in": "r²SCAN", "before_relaxation": {"source": "a calculated one from the Materials Project", "space_group": "I4/mmm", "cell": {"a": 3.941, "c": 18.059}, "sites": [["Li", "4d", 0, 0.5, 0.25], ["Sr", "2a", 0, 0, 0], ["Ta", "4e", 0, 0, 0.3839], ["O", "2b", 0, 0, 0.5], ["O", "4e", 0, 0, 0.2804], ["O", "8g", 0, 0.5, 0.1053]]}}, "notes_on_the_results": {"notes": ["A learned potential took the relaxation's first steps, and DFT finished it. Its relaxation looked for no distortion of lower symmetry, except any that an order of spins or orbitals brings. A separate calculation of its harmonic phonons, in the same method, gave an imaginary mode. That may mean that the crystal would distort at 0 K. These values are for the structure as given.", "Through its 6 O, Li shares edges with 4 Li and 4 Ta, and corners with 4 Li (Li–O–Li 148°) and 4 Sr. Through its 12 O, Sr shares faces with 4 Sr and 8 Ta, and corners with 8 Li and 4 Sr. Through its 6 O, Ta shares faces with 4 Sr, edges with 4 Li, and corners with 5 Ta (Ta–O–Ta 169 to 180°).", "Another structure of this formula, one from the Materials Project in space group Cmcm, lies 3 meV per atom below the crystal, which counts as a tie, and has nearly the same volume.", "The relaxed crystal is itself among the listed phases, one from the Materials Project, and the Materials Project or the COD lists a sample in its space group.", "No moments survive from a start with parallel spins.", "The band gap is indirect, from the zone-boundary point k = (0.5, 0.5, 0) to Γ. The least direct gap lies at Γ. Here k is in the reciprocal axes of the conventional cell."]}, "run_times": {"relaxation_and_ground_state": ["r²SCAN single point, 3 runs (12 atoms): from 4 s (75 k-points) to 9 s (64 k-points, spin-polarised) on 4 vCPUs, summing to 18 s.", "r²SCAN relaxation (12 atoms, 64 k-points, 7 steps): 27 s on 4 vCPUs (AMD EPYC 7R43).", "r²SCAN single point with band energies, 2 runs (12 atoms, 64 k-points): 5 s (bands at 7 k-points) and 12 s (bands at 60 k-points) on 4 vCPUs (Intel Xeon 6975P-C).", "r²SCAN+SOC single point with band energies (12 atoms, 75 k-points, bands at 9 k-points): 16 s on 4 vCPUs (Intel Xeon Platinum 8259CL).", "Together these used 5.2 vCPU-minutes."]}}